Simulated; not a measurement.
{"what": "Modifying a surface, as before an etch: added F, on bare Pd(111)", "coverage": "9 F atoms in the cell, which is 11.4 per nm², or 3/4 for each (1×1) cell of the unreconstructed face", "series": "The coverage changes, through 1, 3, 4, 6, 9, 12, 18 and 24 in the cell.", "method": "Plane-wave PAW DFT in our DFT code, with a smooth cutoff centred on 570 eV, a shifted 4×4 mesh, a dipole correction, and Gaussian smearing of 0.2 eV, extrapolated to zero. Slabs and gases were relaxed in r²SCAN+rVV10. RPBE and rev-vdW-DF2 are single points on the r²SCAN+rVV10 structures and lattice, and of those only rev-vdW-DF2 has dispersion. The cell keeps the untreated lattice, so a modified layer can be strained. Energies have no zero-point, thermal or spin–orbit terms, and none is a barrier. Each slab's energy had a search for lower electronic states, spin-polarised ones included. Each gas is the lowest of a few shapes, in each functional's own lowest spin, which needn't be the measured ground state.", "starting_surface": "Pd₆₀, over 78.6 Å². The slab was cut from the bulk crystal, with 5 atomic layers. The lowest 2 are held at the bulk's places.", "search": "Basin hopping with short anneals, on the learned potentials PET-MAD-XS and PET-MAD-S (1.6), which have no spin, tried 10,477 structures, with the added atoms on the surface, in its bonds and beneath it. From the lowest, 200 more were tried on another learned potential. The lowest structures at a lower coverage (repeated at other sites) and with other added elements were also tried here, first on a learned potential. The surface's own atoms could move, but none was added or lost. A structure didn't count if a molecule had come off, if two like added atoms had bonded, if one lay among the held atoms, or if it stood over 6 Å above the starting top. DFT calculated 20 of them and relaxed 11, with PET-MAD-S choosing the optimiser's steps. The lowest in this cell needn't be the real surface's form, nor one that it can reach.", "known_errors": "This kind's check against measurements passed for structures, and missed for energies and levels. In r²SCAN+rVV10, 25 bond lengths of adatoms on metals, Si and Ge were off by a mean 1.3% (0.03 Å), and the commonest site was right in all 30 layers, though for I on Ni(100) the lowest structure was a rebuilt one, and not the measured overlayer. It overbound H, O, Cl and I on metals by a mean 12% of the bond to the free atom (0.41 eV in 14 cases, against a mark of 8%), and by 28% in the four with a halogen. On those 14, rev-vdW-DF2 erred by 12% and RPBE by 5%. They take the lowest calculated coverage, which can be below the measured one. In r²SCAN+rVV10, eight changes of a work function, ionisation energy or electron affinity were off by a mean 38% (0.51 eV, against a mark of 25%), and 11 of 12 measured signs were right. The largest error was 87% (2.6 eV), for O on diamond, where the search found a rebuilt layer that the real surface needn't have. Against nine measured enthalpies of reactions among main-group gases, the bare electronic energies were off by a mean 2% (0.16 eV) in r²SCAN+rVV10, 8% in RPBE, 5% in rev-vdW-DF2 and 2% in HSE06. Against four of tungsten's fluorides, which also lack spin–orbit coupling, r²SCAN+rVV10 overbound by a mean 7% (0.9 eV). Removal energies haven't been checked against measurements, and aren't etch rates. They can jump by several eV between coverages, with how well the hole heals. Of about 1,600 whose remaining atoms another calculation also reached, a fifth were over 10% lower with the rest in its lowest known form. RPBE's removal energies can be far below the others'. In one test each on Si, TiN and HfO₂, relaxing the slabs in RPBE at its own volume raised them by 1, 5 and 19% (up to 0.65 eV), which closed under a fifth of that difference. A second search, twice as hard and from another seed, ended over 0.05 eV a cell above or below the first in 3 of 78 plain overlayers, and in 33 of 76 rebuilt layers. Those 33 differed by a median 3% of the mean reaction energy (0.04 eV), and four by over 10%. On the same structures and one k-point, VASP differed from our DFT code by a mean 0.7% in both 173 reaction energies (0.01 eV) and 100 removal energies (0.03 eV). Lower structures can still have been missed. A rebuilt layer's shift of levels depends on the structure that its search ended in, which all the methods share. In 76 such layers a second search moved it by a mean 22% (0.24 eV) in r²SCAN+rVV10, and by up to 2 eV, with a change of sign. It moved 78 plain overlayers' shifts by a mean 4%, and seven of those by 0.05 to 0.5 eV.", "doubts": ["Some of these results are doubtful; see the notes after them."], "lowest_structure_in_r²SCAN+rVV10": "Back bonds broken in the cell: 12. Added atoms that lie beneath a neighbour: 0. Atoms other than H, N, O, S and halogens that lie over 1.2 Å from the starting places that they best match: 2 Pd (up to 2.1 Å; 2 lifted by over 1.5 Å, and at most 1.9).", "reaction_energies_eV (negative is downhill)": [{"reaction": "1/2 F₂(g) → F(surface)", "mean_from_the_starting_surface": {"r²SCAN+rVV10": -2.28, "RPBE": -1.67, "rev-vdW-DF2": -1.97}, "methods_on_its_sign": "they agree", "mean_from_6_to_9_in_the_cell": {"r²SCAN+rVV10": -2.09, "RPBE": -1.5, "rev-vdW-DF2": -1.79}}, {"reaction": "F(g) → F(surface)", "mean_from_the_starting_surface": {"r²SCAN+rVV10": -3.14, "RPBE": -2.64, "rev-vdW-DF2": -3.15}, "methods_on_its_sign": "they agree"}, {"reaction": "HF(g) → F(surface) + 1/2 H₂(g)", "mean_from_the_starting_surface": {"r²SCAN+rVV10": 0.53, "RPBE": 1.03, "rev-vdW-DF2": 0.74}, "methods_on_its_sign": "they agree"}], "taking_off_an_atom": {"about": "The energy to take one atom of the surface into the gas, alone or with ligands from within 5 Å. PET-MAD-S ranked up to 12 unlike atoms that have enough within that reach, mostly with only their own and the nearest others, and DFT relaxed what the easiest of those left behind. That had no further search, so each value is an upper bound on its reaction's energy in this cell. A lone atom was taken from a modified site. Bonds and moves are net changes, since a like atom can drop into the hole. Only these products were tried.", "from_this_surface": [{"leaves_as": "Pd(g)", "its_unpaired_electrons_in_r²SCAN+rVV10": 0, "energy_eV": {"r²SCAN+rVV10": 4.8, "RPBE": 2.91, "rev-vdW-DF2": 4.16}, "methods_on_the_sign": "they agree", "bonds_cut": {"Pd–Pd": 7, "Pd–F": 1}, "atoms_tried": 6, "largest_move_of_the_rest_Å": 0.37, "doubts": ["Some of these results are doubtful; see the notes after them."], "notes_on_the_results": {"doubts": ["It's magnetic in r²SCAN+rVV10 (25.6 μB over all atoms) but hardly or not at all in RPBE, so that may be r²SCAN's known excess of magnetism.", "In r²SCAN+rVV10 the program warned of: unconfirmed state.", "In RPBE the program warned of: unconfirmed state.", "In rev-vdW-DF2 the program warned of: unconfirmed state."]}}, {"leaves_as": "PdF₂(g)", "its_unpaired_electrons_in_r²SCAN+rVV10": 2, "energy_eV": {"r²SCAN+rVV10": 3.68, "RPBE": 1.54, "rev-vdW-DF2": 2.91}, "methods_on_the_sign": "they agree", "bonds_cut": {"Pd–Pd": 2, "Pd–F": 4}, "net_bonds_gained_by_the_rest": {"Pd–F": 1, "Pd–Pd": -1}, "its_ligands": "It had 2 of its 2 ligands already.", "atoms_tried": 7, "largest_move_of_the_rest_Å": 2.95, "doubts": ["Some of these results are doubtful; see the notes after them."], "notes_on_the_results": {"doubts": ["It's magnetic in r²SCAN+rVV10 (25.5 μB over all atoms) but hardly or not at all in RPBE, so that may be r²SCAN's known excess of magnetism.", "In r²SCAN+rVV10 the program warned of: unconfirmed state.", "In RPBE the program warned of: unconfirmed state.", "In rev-vdW-DF2 the program warned of: unconfirmed state."]}}], "from_the_starting_surface": [{"leaves_as": "Pd(g)", "its_unpaired_electrons_in_r²SCAN+rVV10": 0, "energy_eV": {"r²SCAN+rVV10": 5.48, "RPBE": 3.9, "rev-vdW-DF2": 4.99}, "methods_on_the_sign": "they agree", "bonds_cut": {"Pd–Pd": 9}, "atoms_tried": 1, "largest_move_of_the_rest_Å": 0.06, "doubts": ["Some of these results are doubtful; see the notes after them."], "notes_on_the_results": {"doubts": ["It's magnetic in r²SCAN+rVV10 (23.8 μB over all atoms) but hardly or not at all in RPBE, so that may be r²SCAN's known excess of magnetism.", "In r²SCAN+rVV10 the program warned of: unconfirmed state.", "In RPBE the program warned of: unconfirmed state.", "In rev-vdW-DF2 the program warned of: unconfirmed state."]}}]}, "the_modified_layer": {"about": "All in r²SCAN+rVV10, as means over each group. For the surface's own atoms, two numbers are the values before and after the modification. Bonds are judged by distance. A back bond joins two of the starting surface's atoms, other than H and terminal groups, and counts as broken once it's 25% longer or another atom has gone into it. ICOHP (more negative for a stronger covalent bond, and not a bond energy) and the bond order ICOBI come from our DFT code's own, still provisional projection, and compare only between bonds of the same elements. Bader's charges are left out where their basins are in doubt. Löwdin's depend on the projection, and show only trends.", "added_atoms": [{"atoms": "5 F, bonded to 2 Pd", "height_over_those_Å": 0.88, "Bader_charge_e": -0.59, "Löwdin_charge_e": -0.51, "F–Pd": {"length_Å": 2.054, "range_Å": [1.95, 2.18], "ICOHP_eV": -2.12, "ICOBI": 0.28}}, {"atoms": "4 F, bonded to 3 Pd", "height_over_those_Å": 1.14, "Bader_charge_e": -0.61, "Löwdin_charge_e": -0.54, "F–Pd": {"length_Å": 2.2, "range_Å": [1.98, 2.36], "ICOHP_eV": -1.34, "ICOBI": 0.17}}], "lowest_and_highest_added_atom_over_the_starting_top_Å": [1.41, 2.54], "mean_distance_to_the_nearest_like_added_atom_Å": {"F": 2.73}, "the_surface's_atoms": [{"atoms": "4 Pd, bonded to 1 F of the added atoms", "rise_Å": -0.07, "Bader_charge_e": [-0.04, 0.26], "change_of_Löwdin_charge_e": 0.26, "size_of_the_Hirshfeld_moment_μB": [0.35, 0.58], "back_bonds_an_atom": {"before": 9.0, "kept": 8.0, "broken": 1.0}, "kept_back_bonds": {"to": "Pd", "length_Å": [2.754, 2.729], "ICOHP_eV": [-0.91, -0.91], "ICOBI": [0.17, 0.173]}}, {"atoms": "5 Pd, bonded to 2 F of the added atoms", "rise_Å": -0.04, "Bader_charge_e": [-0.04, 0.37], "change_of_Löwdin_charge_e": 0.37, "size_of_the_Hirshfeld_moment_μB": [0.35, 0.67], "back_bonds_an_atom": {"before": 9.0, "kept": 8.6, "broken": 0.4}, "kept_back_bonds": {"to": "Pd", "length_Å": [2.754, 2.793], "ICOHP_eV": [-0.91, -0.78], "ICOBI": [0.17, 0.153]}}, {"atoms": "2 lifted Pd, bonded to 4 F of the added atoms", "rise_Å": 1.94, "Bader_charge_e": [-0.04, 1.15], "change_of_Löwdin_charge_e": 0.98, "size_of_the_Hirshfeld_moment_μB": [0.35, 0.07], "back_bonds_an_atom": {"before": 9.0, "kept": 3.0, "broken": 6.0}, "kept_back_bonds": {"to": "Pd", "length_Å": [2.751, 3.017], "ICOHP_eV": [-0.96, -0.33], "ICOBI": [0.18, 0.067]}}], "broken_back_bonds_in_the_cell": 12, "the_cell's_net_and_summed_absolute_moments_μB": {"before": [24.22, 24.2], "after": [26.45, 26.4]}}, "levels_eV": {"work_function_before_and_after": {"r²SCAN+rVV10": [5.26, 6.7], "RPBE": [5.03, 6.38], "rev-vdW-DF2": [5.5, 6.78]}, "its_change": {"r²SCAN+rVV10": 1.45, "RPBE": 1.36, "rev-vdW-DF2": 1.28}}, "other_structures": {"others_that_r²SCAN+rVV10_relaxed_to_within_0.01_to_0.2_eV_a_cell": 5, "some_with_other_sites_or_bonds (which needn't be the next lowest)": [{"r²SCAN+rVV10_energy_above_this_one_eV_a_cell": 0.12, "added_atoms": "5 F bonded to 3 Pd; 4 F bonded to 2 Pd. Broken bonds of the surface's own: 12."}, {"r²SCAN+rVV10_energy_above_this_one_eV_a_cell": 1.52, "added_atoms": "7 F bonded to 3 Pd, in an fcc hollow; 2 F bonded to 2 Pd. Broken bonds of the surface's own: 0."}]}, "structure": {"about": "Relaxed in r²SCAN+rVV10, in Cartesian Å, and without its 36 deepest atoms.", "cell": [[9.529, 0.0, 0.0], [-4.765, 8.253, 0.0], [0.0, 0.0, 28.0]], "added": ["F 4.10 1.16 13.52", "F 1.62 2.53 13.06", "F 4.15 3.99 13.06", "F -2.11 7.05 12.67", "F 6.86 1.22 12.67", "F 0.36 0.16 12.41", "F 6.83 3.89 12.41", "F -0.02 5.33 12.39", "F 2.54 6.81 12.39"], "others": ["Pd 2.21 0.68 12.91", "Pd 5.45 2.56 12.91", "Pd 1.63 5.43 10.99", "Pd 4.11 6.89 10.93", "Pd -0.88 4.01 10.93", "Pd 1.60 2.73 10.92", "Pd 3.98 4.10 10.92", "Pd -0.82 6.91 10.92", "Pd 6.33 0.04 10.92", "Pd -0.75 1.39 10.90", "Pd 6.32 5.47 10.90", "Pd 3.97 1.37 10.86", "Pd 7.91 2.73 8.78", "Pd -3.94 6.89 8.78", "Pd 0.78 6.90 8.77", "Pd 3.17 5.52 8.77", "Pd 0.77 4.14 8.77", "Pd -1.63 8.25 8.76", "Pd 5.58 1.40 8.76", "Pd 0.80 1.35 8.75", "Pd 5.57 4.10 8.75", "Pd 3.17 2.77 8.70", "Pd 3.18 8.25 8.68", "Pd -1.59 5.49 8.68"]}, "notes_on_the_results": {"doubts": ["It's magnetic in r²SCAN+rVV10 (26.4 μB over all atoms) but hardly or not at all in RPBE, so that may be r²SCAN's known excess of magnetism.", "In r²SCAN+rVV10 the program warned of: unconfirmed state.", "In RPBE the program warned of: unconfirmed state.", "In rev-vdW-DF2 the program warned of: unconfirmed state.", "Of the starting surface: It's magnetic in r²SCAN+rVV10 (24.2 μB over all atoms) but hardly or not at all in RPBE, so that may be r²SCAN's known excess of magnetism."]}, "run_times": ["r²SCAN+rVV10 relaxation of the starting surface in our DFT code, with other functionals' single points (60 atoms): 1,795 s on 16 vCPUs (AMD EPYC).", "r²SCAN+rVV10 relaxations of a gas in our DFT code, with other functionals' single points, 6 runs (1 to 3 atoms): 29 to 1,939 s each on 8 vCPUs (AMD EPYC, Intel Xeon).", "relaxations with the treatment undone, on the learned potential PET-MAD-S (1.6): 23 s on 32 vCPUs (AMD EPYC 9755).", "r²SCAN+rVV10 relaxations of the surfaces that products leave behind, in our DFT code, with other functionals' single points, 2 runs (59 to 68 atoms): 1,076 to 5,335 s each on 32 vCPUs (AMD EPYC, Intel Xeon).", "basin hopping on the learned potentials PET-MAD-XS and PET-MAD-S (1.6), 2 runs (69 atoms): 1,169 to 1,387 s each on 16 vCPUs (AMD EPYC, Intel Xeon).", "random changes to structures, with no calculation: 6 s on 4 vCPUs (AMD EPYC).", "relaxations with a learned potential, and not DFT, 5 runs (69 atoms): 1 to 28 s each on one shared H100.", "r²SCAN+rVV10 relaxations of a coverage's candidates in our DFT code, with other functionals' single points (69 atoms): 8,921 s on 32 vCPUs (AMD EPYC)."]}